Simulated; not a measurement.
{"formula": "BaO", "space_group": "Fm-3m", "property": "relaxed structure and ground state", "method": {"name": "r²SCAN+D4", "program": "dft", "in_general": "The crystal is relaxed with density functional theory in a plane-wave PAW code, using r²SCAN+D4, with spin. That is r²SCAN, a meta-GGA functional, with the D4 correction for dispersion forces. DFT starts from a learned potential's guess (PET-MAD or PET-OMat) where that lies near the starting structure, and from the starting structure too where the guess goes far. A few collinear magnetic orders are tried wherever a moment survives, and the relaxation keeps the starting symmetry unless such an order lowers it. All this is at 0 K, for perfectly ordered crystals, without zero-point energy, spin–orbit coupling or a Hubbard U. D4 adds an attraction between pairs of atoms, whose strength goes by their elements, their numbers of neighbours and their estimated charges, and a term for triples. For many elements the pairs' strength can change abruptly with the number of neighbours, which put steps of up to 40 meV per atom in the energies of their measured crystals as we scaled the cells. Such steps turned up with Be, Na, Mg, K, Ca, Cr, Mn, Fe, Co, Ni, Rb, Sr, Tc, Ru, Pd, In, Sn, Cs, Ba, Eu, Re, Os, Tl and Pb, though seldom with some of them. Smaller ones, of up to about 7 meV per atom, also turned up with some of the other elements, most often Mo and W."}, "notes": ["The dispersion term of r²SCAN+D4 can change abruptly with an atom's number of neighbours. As we scaled measured crystals' cells, this put steps of up to 10 meV per atom in the energies of some with Ba. We didn't check this crystal or its elements' references for such a step. One could make its cell and energy wrong."], "structure": {"cell": {"a": 5.531}, "sites": [["Ba", "4a", 0, 0, 0], ["O", "4b", 0.5, 0.5, 0.5]], "relaxed_in": "r²SCAN+D4", "starting_structure": "a measured one from the Crystallography Open Database", "before_relaxation": {"space_group": "Fm-3m", "cell": {"a": 5.523}, "sites": [["Ba", "4a", 0, 0, 0], ["O", "4b", 0.5, 0.5, 0.5]]}}, "values": {"volume_Å3_per_atom": 21.15, "density_g_per_cm3": 6.02, "formation_energy_eV_per_atom": -2.804, "band_gap_eV": 2.35, "least_direct_gap_eV": 2.35, "magnetic_order": "none"}, "measured": ["Measured at an unlisted temperature: a = 5.523 Å (Wyckoff, Crystal Structures, volume 1, 1963; COD 9008599). That cell is probably in the old kX units, and so may be 0.2% too short. The relaxed volume is 0.4% larger."], "notes_on_the_results": {"notes": ["Relaxed BaO: space group Fm-3m, 2 atoms in the primitive cell, 21.15 Å³ per atom, 6.02 g/cm³", "Neighbours: Ba has 6 O at 2.77 Å [BaO₆ octahedron]. O has 6 Ba at 2.77 Å. The shortest Ba–Ba distance is 3.91 Å.", "Formation energy: −2.804 eV per atom, from bcc Ba (space group Im-3m) and O₂ molecules.", "Magnetism: no moments survive from a start with parallel spins.", "Band gap (r²SCAN+D4): 2.35 eV, direct, at X."]}, "run_times": {"this_calculation": ["The learned potential PET-MAD, first guess at the structure, which DFT may not use (2 atoms): 9 s on 4 vCPUs (AMD EPYC).", "r²SCAN+D4 single point, 2 runs (2 atoms): 1 s (1,024 k-points) and 13 s (6×6×6 k-mesh, spin-polarised) on 4 vCPUs (Intel Xeon).", "r²SCAN+D4 relaxation (2 atoms, 6×6×6 k-mesh, 4 steps): 2 s on 4 vCPUs (Intel Xeon).", "r²SCAN+D4 single point with band energies, 3 runs (2 atoms, 6×6×6 k-mesh): from 1 s (bands at 68 k-points) to 1 s (bands at 6 k-points) on 4 vCPUs (Intel Xeon), summing to 3 s.", "Together these used 1.9 vCPU-minutes."]}}